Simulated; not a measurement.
{"film": "amorphous In–Zn oxide (In:Zn = 2:1)", "defect": "an oxygen vacancy", "method": "Plane-wave PAW DFT in VASP 6.6.1, with the potentials In_d, Ga_d_GW, Zn, O and H, at 450 eV, in a periodic amorphous cell of about 72 metal atoms, made self-consistent at the one k-point (¼, ¼, ¼). Each run begins with a rough one in PBEsol, which in a charged cell gives a BRMIX warning, as it starts from neutral atoms. Every run is a single point at a structure that r²SCAN relaxed in our DFT code, in a cell that a learned potential had quenched. A defect's structure is a minimum from a search about one site. It needn't be the lowest there, nor its charge the stable one. The cell has one defect for about 100 O, and a uniform background cancels any charge. Its O are matched to the perfect film's by the least movement, which also names any vacant site, and a distance from the defect is from the nearest of that site and its H. r²SCAN and LAK are meta-GGAs, and HSE06 is a screened hybrid. A quadrupole coupling, as NMR sees it, is C_Q = eQV_zz/h, where V_zz is the largest principal value in size of the electric field gradient at the nucleus, with the atoms at rest and no spin. η is that tensor's asymmetry, from 0 to 1, and near 1 the sign of C_Q means little. Q is 2.85783 for ²H, −25.58 for ¹⁷O, 772 for ¹¹⁵In, 107 for ⁷¹Ga and 122 for ⁶⁷Zn, in mb (Pyykkö, Mol. Phys. 116, 1328, 2018), the last good to 8%. The cores are frozen, so their polarisation is left out. The atoms described are any H, any hydroxyl's O, the nearest metal to any H on metal and, where electrons are trapped, the nearby metal or pair of metals whose spheres gain most s electrons in r²SCAN. Beside an H, those must also match the metals that hold the electrons in our DFT code. If that leaves no O or no metal, the most changed one is added, which is that within 4 Å whose 1s level the defect moves most, up or down. In, Ga and Zn count as bonded to O within 2.65, 2.35 and 2.5 Å, and to H within 2.45, 2.2 and 2.25, and H to O within 1.3.", "film's_making": "The film is modelled by 8 cubic, periodic and stoichiometric cells of 168 atoms, with no surface and no hydrogen of their own. A learned potential cooled each from a melt, at 30 K/ps from 1,900 to 700 K, at no pressure. Most compositions were cooled more slowly, but those like this one then tend to crystallise. r²SCAN relaxed the cells to zero pressure, though a cube keeps a shear stress of about 1 GPa, and aged them: it put a vacancy (neutral, and +2) or a proton at each O, or a hydride beside each metal atom, relaxed, undid that and relaxed again, and kept any form that was over 0.04 eV lower with no O–O or metal–metal bond. A wider search can still find lower ones. A sputtered or ALD film isn't made so, and its structure may differ.", "known_errors": "Against PySCF's r²SCAN with all electrons in 11 small molecules, the gradients at In, Ga and Zn were on average 10 to 12% too small with the usual potentials, and 2 to 4% with semicore ones, which free the next s and p shells. With either they were about 4% too small at O, and 3% too large at H. In four cells of amorphous InGaZnO₄, semicore potentials raised In's by 10%, Ga's by 9% and Zn's by 4%. No value here is corrected for that. In five defects' cells with the usual potentials, a cutoff of 600 eV or four k-points moved an element's in r²SCAN by under 1% on average. No larger cell was tried, and no second code has repeated a film.", "lab_check": "Against seven measured couplings of Zn, Ga and O in crystalline oxides and hydroxides, r²SCAN's median miss was 20%, which misses our bar of 15%, LAK's 20% and HSE06's 18%. r²SCAN's were 20 to 26% too small at three Ga, 43% at the one Zn, and up to 17% too large at three O. With semicore potentials, which we tried afterwards, its median miss was 18%. We found none at In or H, or in a film.", "series": "Quadrupole couplings: oxygen vacancies in amorphous In–Zn oxide (In:Zn = 2:1)", "cell": {"name": "cell 4, site 95", "atoms_with_no_defect": "In48 Zn24 O96", "side_Å": 13.02, "film's_density_g/cm³": 6.48}, "charge": "0", "metals_about_the_vacant_site_in_the_perfect_film": "In3", "atoms_within_4_Å_of_the_defect_or_described_below,_by_their_numbers_in_this_cell,_xyz_in_Å": "the vacant site: 0.00 0.00 0.00; In 26: 0.07 -1.53 0.28; In 45: -1.23 1.38 -0.71; In 14: 1.89 1.36 0.36; O 108: 0.56 2.37 -0.92; O 116: -2.33 1.28 1.10; O 89: 2.83 -0.46 0.59; O 151: 0.90 1.65 2.27; O 141: 0.75 -1.82 2.27; Zn 68: -2.91 -0.57 0.94; O 154: 1.11 -2.69 -1.20; O 99: -2.77 -1.47 -0.93; O 88: -2.21 1.00 -2.49; In 2: 0.90 -0.10 3.39; O 158: -0.95 -3.51 0.52; In 22: -1.14 2.23 2.70; O 109: -1.23 0.32 3.73; O 161: 3.33 1.73 -1.28; Zn 62: -2.32 -1.26 -3.00", "about_this_form": ["In r²SCAN this form's highest filled level lies 0.3 to 0.7 eV under the conduction edge. "], "nuclei": [{"nucleus": "¹⁷O of atom 154", "is": "the most changed O within 4 Å", "neighbours_(and_how_many_O_each_metal_has)": "In at 2.10 Å (5 O), In at 2.15 Å (3 O), In at 2.20 Å (6 O)", "from_the_defect_Å": 3.15, "in_the_perfect_film": "In at 2.08 Å (6 O), In at 2.12 Å (5 O), In at 2.14 Å (5 O)", "moved_from_there_Å": 0.37, "in_the_perfect_film_in_r²SCAN": {"C_Q_MHz": 5.46, "η": 0.7}, "C_Q_MHz": {"r²SCAN": 5.43, "LAK": 5.02, "HSE06": 5.7}, "η": {"r²SCAN": 0.54, "LAK": 0.59, "HSE06": 0.56}}, {"nucleus": "¹¹⁵In of atom 26", "is": "a metal with a share of the trapped electrons", "neighbours": "O at 2.13, 2.15 and 2.24 Å; nearest metal Zn at 3.20 Å", "from_the_defect_Å": 1.56, "in_the_perfect_film": "O at 2.06, 2.08, 2.12, 2.20 and 2.24 Å; nearest metal In at 3.01 Å", "moved_from_there_Å": 0.64, "s_electrons_gained_in_r²SCAN": 0.17, "in_the_perfect_film_in_r²SCAN": {"C_Q_MHz": 346, "η": 0.3}, "C_Q_MHz": {"r²SCAN": 301, "LAK": 308, "HSE06": 319}, "η": {"r²SCAN": 0.35, "LAK": 0.43, "HSE06": 0.38}}], "other_atoms_within_4_Å": {"columns": "the atom (and its neighbours), its distance from the defect in Å, C_Q in MHz in the perfect film in r²SCAN, the same here in r²SCAN, LAK and HSE06, and η here in r²SCAN", "rows": ["In 45 (4 O, was 5 O) 1.98 -144 146 135 151 0.19", "In 14 (5 O, was 6 O) 2.36 172 -230 -228 -242 0.85", "O 108 (In4) 2.60 1.60 -1.78 -1.53 -1.83 0.46", "O 116 (In3Zn) 2.88 -2.66 -2.38 -2.26 -2.46 0.82", "O 89 (In3) 2.93 -1.73 -2.93 -2.66 -3.10 0.26", "O 151 (In4) 2.94 1.38 2.13 1.90 2.33 0.23", "O 141 (In2Zn) 3.01 4.60 4.35 4.00 4.63 0.56", "Zn 68 (4 O) 3.11 18.1 17.1 17.4 17.4 0.93", "O 99 (In2Zn2) 3.27 -1.48 -1.55 -1.49 -1.61 0.44", "O 88 (In3Zn) 3.48 2.90 2.87 2.70 3.01 0.34", "In 2 (5 O) 3.51 -214 -201 -200 -212 0.34", "O 158 (In4) 3.68 0.51 -1.38 -1.38 -1.38 0.62", "In 22 (6 O) 3.68 114 -93 -92 -98 0.41", "O 109 (In3Zn) 3.94 1.28 1.74 1.63 1.82 0.81", "O 161 (In4) 3.96 -1.93 -2.51 -2.33 -2.69 0.06", "Zn 62 (5 O) 3.99 -16.7 -15.5 -15.9 -16.2 0.75"]}, "run_times": ["r²SCAN ground state, with core levels and field gradients, in VASP, 2 runs (167 to 168 atoms): 670 to 707 s each on 16 vCPUs (AMD EPYC).", "LAK ground state, with core levels and field gradients, in VASP (167 atoms): 777 s on 16 vCPUs (Intel Xeon).", "HSE06 ground state, with core levels and field gradients, in VASP (167 atoms): 1,937 s on 16 vCPUs (Intel Xeon)."]}